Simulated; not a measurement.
{"formula": "Ca2SiS4", "space_group": "Pnma", "property": "dielectric response", "method": {"name": "r²SCAN perturbation theory, at 0 K", "program": "dft", "known_error": "In our tests against measurements, in r²SCAN, electronic permittivities of main-group and closed-shell compounds were typically 4% too high (65 crystals), and static ones under 20 were 4% off (85, mostly measured at room temperature)."}, "notes": ["The indices and the reflectance, at normal incidence, hold well below the gap and above the vibrations, and the polarisability is by Clausius and Mossotti's relation. A single permittivity is a mean over directions, and the single index and the reflectance follow from the mean electronic permittivity. The principal indices are listed lowest first, and the birefringence is their spread.", "Tensors have x along a and y in the plane of a and b, and a Born tensor is that of the atom at its site's listed position, with a row for each direction of the field. An element's sites are numbered in the structure's order.", "The listed frequencies are harmonic, at Γ and transverse, with each degenerate set given once. Stability away from Γ wasn't calculated.", "The remaining notes are on the crystal's structure and ground state.", "The gap in r²SCAN is typically 20 to 30% too narrow, by our tests."], "caution": "The crystal's structure or ground state is in some doubt; see the notes after the results.", "structure": {"cell": {"a": 13.585, "b": 8.19, "c": 6.218}, "sites": [["Ca", "4a", 0, 0, 0], ["Ca", "4c", 0.227, 0.25, 0.4828], ["Si", "4c", 0.4067, 0.25, 0.9055], ["S", "4c", 0.0532, 0.25, 0.7223], ["S", "4c", 0.4074, 0.25, 0.2455], ["S", "8d", 0.167, 0.5438, 0.2688]], "relaxed_in": "r²SCAN", "starting_structure": "a calculated one from the Materials Project"}, "values": {"static_permittivity": 7.79, "electronic_permittivity": 4.08, "ionic_permittivity": 3.71, "refractive_index": 2.02, "principal_refractive_indices": [1.994, 2.003, 2.061], "birefringence": 0.067, "reflectance_below_the_gap": 0.114, "electronic_polarisability_Å3_per_formula_unit": 20.9, "static_permittivity_tensor": [[7.55, 0, 0], [0, 7.78, 0], [0, 0, 8.04]], "electronic_permittivity_tensor": [[3.98, 0, 0], [0, 4.01, 0], [0, 0, 4.25]], "born_charges_e": [{"site": "Ca1", "mean": 2.25, "tensor": [[1.82, -0.63, 0.21], [-0.51, 2.34, -0.41], [-0.01, -0.04, 2.58]]}, {"site": "Ca2", "mean": 2.48, "tensor": [[2.81, 0, 0.11], [0, 2.47, 0], [-0.11, 0, 2.15]]}, {"site": "Si", "mean": 2.69, "tensor": [[2.36, 0, 0.03], [0, 2.49, 0], [0, 0, 3.23]]}, {"site": "S1", "mean": -1.84, "tensor": [[-2.36, 0, -0.12], [0, -1.44, 0], [-0.04, 0, -1.72]]}, {"site": "S2", "mean": -1.9, "tensor": [[-1.39, 0, -0.03], [0, -1.35, 0], [-0.03, 0, -2.95]]}, {"site": "S3", "mean": -1.84, "tensor": [[-1.62, 0.33, 0.1], [0.35, -2.25, -0.09], [0.04, -0.04, -1.65]]}], "infrared_active_frequencies_cm-1": [71, 74, 94, 100, 107, 119, 135, 137, 139, 164, 186, 197, 205, 205, 210, 215, 215, 221, 242, 243, 254, 262, 267, 271, 276, 279, 305, 309, 398, 399, 489, 505, 531, 538, 539], "permittivity_that_each_adds": [0.06, 0.05, 0.04, 0.05, 0.0, 0.19, 0.07, 0.0, 0.04, 0.0, 0.0, 0.09, 0.57, 0.14, 0.23, 0.54, 0.26, 0.06, 0.08, 0.21, 0.0, 0.07, 0.01, 0.18, 0.01, 0.03, 0.15, 0.0, 0.0, 0.02, 0.19, 0.15, 0.19, 0.02, 0.0], "other_optical_frequencies_cm-1": [48, 69, 72, 86, 104, 108, 112, 118, 131, 145, 147, 153, 156, 158, 162, 173, 180, 183, 187, 187, 191, 206, 212, 214, 216, 219, 231, 237, 242, 242, 263, 269, 270, 272, 285, 303, 306, 398, 401, 491, 493, 496, 506, 507, 530, 537], "highest_polar_longitudinal_frequency_cm-1": 575}, "ground_state": {"method": "r²SCAN", "program": "dft", "energy_above_hull_meV_per_atom": 0, "magnetic_order": "none"}, "notes_on_the_results": {"notes": ["Of the 3.71 that the ions add to the mean permittivity, 0.57 comes from the vibration at 205 cm⁻¹ (kinetic energy 64% Ca and 35% S) and 0.54 from that at 215 cm⁻¹ (79% Ca and 20% S). The lowest vibration that adds 0.1 or more is at 119 cm⁻¹ (65% Ca and 32% S), and adds 0.19. The polar vibrations' mean frequency, weighted by what each adds and taken over inverse squares, is 196 cm⁻¹. That leaves out those under 74 cm⁻¹, which together add only 0.06.", "The lowest optical vibration's kinetic energy is 51% S and 43% Ca, and the highest one's 67% Si and 32% S.", "The structure's symmetry forbids piezoelectricity.", "The remaining notes are on the crystal's structure and ground state.", "Learned potentials relaxed some other structures of this formula and put them higher, and DFT didn't calculate them, so one may still be lower."]}, "run_times": {"this_property": ["r²SCAN DFPT Γ-point phonons, permittivity and Born charges with their ground state (28 atoms, 18 k-points, 18-point k-mesh for the density and further k-points of its own for the field's response): 91 s on 16 vCPUs (AMD EPYC)."]}}